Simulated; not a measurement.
{"formula": "HgZnCl2", "space_group": "I4/mcm", "property": "relaxed structure and formation energy", "method": {"name": "r²SCAN+rVV10", "program": "our DFT code", "known_error": "On crystals of molecules or chains in our tests, it missed measured formation enthalpies by 0.07 eV per atom and volumes by 3% on average. Its competing phases and elements may have used any of our builds. Put on one zero, their energies agreed within 0.13 meV per atom in nine of ten, but about one magnetic run in fifty ended in another state."}, "notes": ["A learned potential took the relaxation's first steps, and DFT finished it. No distortion of lower symmetry was looked for, except any that an order of spins or orbitals brings, so the crystal may be unstable against one.", "The values with spin–orbit coupling rest on a further run, with no atom moved. All the others leave it out. In our tests on six compounds, our DFT code and VASP differed by 0.01 eV per atom on average in the coupling's effect on the formation energy.", "The hull is built from a list of measured and predicted phases of these elements, in the same method. Most of those were relaxed by a learned potential and then loosely by DFT, which in a few left the potential's cell as it was.", "The formation energy is relative to solid Hg, hcp Zn and Cl₂ molecules.", "Our list of phases has no other structure of this formula, so none was compared."], "caution": "Some of these results are doubtful; see the notes after them.", "values": {"formation_energy_eV_per_atom": -0.908, "energy_above_hull_meV_per_atom": 160, "cohesive_energy_eV_per_atom": 2.17, "band_gap_eV": 0.65, "gap_is_direct": false, "least_direct_gap_eV": 0.85, "density_g_per_cm3": 4.54, "volume_Å3_per_atom": 30.78, "magnetic_order": "none", "formation_energy_with_spin_orbit_eV_per_atom": -0.892, "band_gap_with_spin_orbit_eV": 0.61, "least_direct_gap_with_spin_orbit_eV": 0.81, "dimensions_of_bonding": 1, "is_polar": false, "nearest_neighbours_Å": {"Zn–Cl": 2.28, "Hg–Hg": 3.03}, "neighbours": {"Hg": "2 Hg at 3.03 Å (180° apart)", "Zn": "4 Cl at 2.28 Å [ZnCl₄ tetrahedron, angles 97 to 116°]", "Cl": "2 Zn at 2.28 Å (83° apart)"}, "shortest_distances_of_other_pairs_Å": {"Zn–Zn": 3.03}, "lowest_mixture_of_other_formulas": [{"formula": "ZnCl2", "space_group": "P4_2/nmc", "share_of_atoms": 0.75, "formation_energy_eV_per_atom": -1.424, "structure_is_from": "the Materials Project"}, {"formula": "Hg", "share_of_atoms": 0.25}], "energy_above_that_mixture_meV_per_atom": 160}, "structure": {"cell": {"a": 9.008, "c": 6.069}, "sites": [["Hg", "4c", 0, 0, 0], ["Zn", "4b", 0, 0.5, 0.25], ["Cl", "8h", 0.134, 0.634, 0]], "relaxed_in": "r²SCAN+rVV10", "before_relaxation": {"source": "a calculated one from the Alexandria database", "space_group": "I4/mcm", "cell": {"a": 10.026, "c": 6.306}, "sites": [["Hg", "4c", 0, 0, 0], ["Zn", "4b", 0, 0.5, 0.25], ["Cl", "8h", 0.1197, 0.6197, 0]]}}, "notes_on_the_results": {"notes": ["With a gap as narrow as this crystal's, r²SCAN+rVV10 can put the wrong valley lowest, as it does in Ge.", "Through its 4 Cl, Zn shares edges with 2 Zn. That count leaves out Hg.", "The strongest bonds, judged by their lengths, form chains, and the shortest contact between those is Hg–Cl at 3.51 Å.", "No moments survive from a start with parallel spins.", "The band gap is indirect, from Γ to the zone-boundary point k = (0.5, 0.5, 0). The least direct gap lies at the zone-boundary point k = (0.5, 0.5, 0). Here k is in the reciprocal axes of the conventional cell.", "At its size, the gap in r²SCAN+rVV10 is typically 20 to 40% too narrow, by our tests, and can be under half the real one."]}, "run_times": {"relaxation_and_ground_state": ["The learned potential PET-MAD, first guess at the structure, which DFT may not use (8 atoms): 11 s on 4 vCPUs (Intel Xeon).", "Our DFT code, r²SCAN+rVV10 single point, 3 runs (8 atoms): from 8 s (45 k-points) to 18 s (6×6×6 k-mesh) on 4 vCPUs (Intel Xeon), summing to 37 s.", "Our DFT code, r²SCAN+rVV10 relaxation, 2 runs (8 atoms): 14 s (32 k-points, 7 steps) and 23 s (96 k-points, 6 steps) on 4 vCPUs (Intel Xeon).", "Our DFT code, r²SCAN+rVV10 relaxation (8 atoms, 160 k-points, 6 steps): 16 s on 16 vCPUs (Intel Xeon).", "Our DFT code, r²SCAN+rVV10 single point with band energies (8 atoms, 96 k-points, bands at 72 k-points): 7 s on 16 vCPUs (Intel Xeon).", "Our DFT code, r²SCAN+rVV10 single point with band energies, 2 runs (8 atoms, 96 k-points): 10 s (bands at 9 k-points) and 12 s (bands at 18 k-points) on 4 vCPUs (Intel Xeon).", "Our DFT code, r²SCAN+rVV10+SOC single point with band energies (8 atoms, 45 k-points, bands at 10 k-points): 9 s on 16 vCPUs (Intel Xeon).", "Together these used 16 vCPU-minutes."]}}